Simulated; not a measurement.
{"formula": "TiVMnFe", "space_group": "F-43m", "property": "optical response and colour of a metal", "method": {"name": "r²SCAN", "program": "dft", "known_error": "In our tests on 21 metals, its reflectance near 633 nm missed the measured one by 4 percentage points in the median, but by 19 to 28 in copper, TiN and AuAl₂, and in an earlier test by 38 in VN."}, "notes": ["The spectrum is that of independent particles, without local fields or spin–orbit coupling. The free electrons' damping isn't calculated, but taken as 0.1 eV. The transitions between bands are smeared by 0.1 eV, and their lifetimes, which would smooth peaks and dips, are left out.", "A reflectance is a flat surface's at normal incidence, and the colour is that of its mirror reflection in daylight. They and ε are means over polarisations. The film is free-standing and has that mean ε, and the sunlight is AM1.5G. The sphere is far smaller than the wavelength, and a value for a range is a mean over photon energy.", "These are the figures of the magnetic order that is given, and can change much with that order. The plasma energy and colour can be far off if the moments are false.", "The lowest plasmon is taken as the first energy at which ε₁ rises through zero with an ε₂ under 2, or under 5 if that zero is sharp. The strongest peak of energy loss can lie far higher. Over 8 eV ε₁ often grazes zero, so the plasmon can be many eV wide, and another zero could have counted. Its energy hasn't been tested against measurement.", "The remaining notes are on the crystal's structure and ground state.", "r²SCAN puts the magnetic metals Cr, Fe and Co too low in energy beside many of their compounds, so one that has been made can seem unstable, most of all where that element is among its competing phases.", "r²SCAN can give a metal moments that are too large, or that the real one lacks, and can choose the wrong order."], "structure": {"cell": {"a": 5.973}, "sites": [["Ti", "4a", 0, 0, 0], ["V", "4b", 0.5, 0.5, 0.5], ["Mn", "4c", 0.25, 0.25, 0.25], ["Fe", "4d", 0.75, 0.75, 0.75]], "relaxed_in": "r²SCAN", "starting_structure": "a calculated one from the Alexandria database"}, "values": {"unscreened_plasma_energy_of_free_electrons_eV": 5.24, "lowest_plasmon_eV": 15.6, "interband_onset_eV": null, "reflectance_percent": {"450 nm": 49, "550 nm": 51, "633 nm": 53, "650 nm": 53}, "permittivity_at_633_nm": {"ε1": 0.48, "ε2": 20}, "interband_ε2": {"0.5 eV": 63, "0.75 eV": 45, "1 eV": 31, "1.25 eV": 26, "1.5 eV": 23, "2 eV": 20, "3 eV": 16, "5 eV": 9.7}, "colour_CIELAB": {"L*": 76, "a*": 3, "b*": 3, "C*": 4}, "sunlight_absorbed_by_an_opaque_piece_percent": 41, "daylight_through_a_10_nm_film_percent": 25, "absorption_of_a_small_sphere_in_water_um2_per_um3": {"400 to 700 nm": 14, "700 to 1350 nm": 5.6}, "mean_interband_ε2_from_800_to_2500_nm": 35}, "ground_state": {"method": "r²SCAN", "program": "dft", "energy_above_hull_meV_per_atom": 76, "magnetic_order": "ferrimagnetic"}, "notes_on_the_results": {"notes": ["The mean ε₁ first rises through zero at 1.84 eV, but with an ε₂ of 20 that is too damped to count as a plasmon. The lowest zero that is sharp, or has little loss, is the plasmon at 15.60 eV.", "Up to 8 eV, the mean ε₂ of the transitions between bands has local peaks of 23 at 3.9 eV and 5.0 at 7.5 eV. It is already over 1 at 0.3 eV, the lowest energy that is looked at, so no onset is given. A clear window, in which it stays under 1 just above the plasmon, is looked for only where the plasmon lies under 5 eV.", "The absorption of a small sphere of it in water has no strong, clear peak between 0.5 and 5 eV, but rises to 49 μm² per μm³ by 5 eV. The sphere's plasmon needs ε₁ near −3.5 and a small ε₂."]}, "run_times": {"this_property": ["r²SCAN single point with independent-particle optics (4 atoms, 16×16×16 k-mesh, 68 bands, k·p interpolation between the k-points, spin-polarised): 83 s on 4 vCPUs (Intel Xeon)."]}}